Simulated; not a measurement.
{"formula": "Tl2CdSnTe4", "space_group": "I-42m", "property": "Bader charges", "method": {"name": "r²SCAN+rVV10, with Bader's analysis of the density", "program": "our DFT code", "known_error": "In our tests on over 100 crystals, our DFT code's and VASP's mean charges of an element differed by 0.01 e in the median, and by about 0.3 e at most, in perchlorates, where our DFT code's match a calculation with all the electrons."}, "notes": ["A Bader charge is not an oxidation state: in a salt it's usually smaller, and in an alloy it also counts how the atoms share the space.", "Our own script averages the atoms' charges, and gives any maximum of the density on a bond between two like atoms of a non-metal or metalloid to those atoms.", "The values leave out spin–orbit coupling.", "The remaining notes are on the crystal's structure and ground state.", "Without spin–orbit coupling, a narrow gap in r²SCAN+rVV10 of a compound of Sb, Te, Hg or Tl can be too wide as well as too narrow."], "values": {"mean_charges_e": {"Tl": 0.49, "Cd": 0.59, "Sn": 0.79, "Te": -0.59}, "mean_basin_volumes_Å3": {"Tl": 29.5, "Cd": 22.1, "Sn": 23.5, "Te": 39.2}}, "structure": {"cell": {"a": 8.507, "c": 7.221}, "sites": [["Tl", "4c", 0, 0.5, 0], ["Cd", "2a", 0, 0, 0], ["Sn", "2b", 0, 0, 0.5], ["Te", "8i", 0.1807, 0.1807, 0.2595]], "relaxed_in": "r²SCAN+rVV10", "starting_structure": "a measured one from the Crystallography Open Database"}, "ground_state": {"method": "r²SCAN+rVV10", "program": "our DFT code", "energy_above_hull_meV_per_atom": 0, "magnetic_order": "none"}, "run_times": {"this_property": ["Our DFT code, r²SCAN+rVV10 single point with Bader charges (8 atoms, 144 k-points): 25 s on 4 vCPUs (AMD EPYC)."]}}